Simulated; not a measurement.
{"formula": "Ba3CaPdO6", "space_group": "R-3c", "property": "Seebeck coefficient against doping and temperature", "of": {"carriers": "electrons"}, "method": {"name": "Boltzmann equation at a constant relaxation time, on HSE06's bands with spin–orbit coupling, as our own script fitted them to its levels and r²SCAN's", "program": "The DFT code and BoltzTraP2 26.3.1", "known_error": "In our only tests with gaps over 1 eV in r²SCAN, on three oxides and TiCoSb, whose gaps reach 2.2 eV, it fell short of all 14 measured coefficients, typically by a third."}, "notes": ["BoltzTraP2 interpolated the bands from 62 k-points that symmetry leaves distinct, and misses further points near the edges by about 2 meV.", "Each mass is that of one parabolic band with as many electrons and the same conductivity or Seebeck coefficient.", "The values without an axis are for grains of all orientations side by side.", "While one sign of carrier conducts, the coefficient depends on how the relaxation time changes with energy, and not on its length. The second set of values has scattering in proportion to the density of states, which in doped crystals missed measurements by more, nearly always falling short, and sometimes had the wrong sign.", "Doping only moves the Fermi level in the static crystal's bands, which is crude at 10²¹ per cm³. Phonon drag and polarons are left out, and whether the crystal can be so doped or so heated isn't calculated.", "The remaining notes are on the crystal's structure and ground state.", "In our tests on compounds of Rh, Ir, Pd, Pt or Au with oxygen or a halogen, the gap in r²SCAN was typically 30 to 50% narrower than HSE06's, which may itself be too wide."], "caution": "Some of these results are doubtful; see the notes after them.", "structure": {"cell": {"a": 10.237, "c": 11.727}, "sites": [["Ba", "18e", 0.3635, 0, 0.25], ["Ca", "6a", 0, 0, 0.25], ["Pd", "6b", 0, 0, 0], ["O", "36f", 0.0181, 0.1684, 0.3935]], "relaxed_in": "r²SCAN", "starting_structure": "a guess, made by putting other elements into another crystal's structure, and relaxing or resizing it with learned potentials"}, "values": {"net_doping_per_cm3": [1e+18, 1e+19, 1e+20, 1e+21], "seebeck_coefficient_microvolt_per_K": {"300 K": [-758, -559, -362, -171], "600 K": [-812, -613, -415, -216], "900 K": [-834, -635, -436, -236]}, "seebeck_coefficient_with_scattering_by_density_of_states_microvolt_per_K": {"300 K": [-679, -481, -288, -128], "600 K": [-776, -578, -380, -187], "900 K": [-812, -614, -415, -217]}, "seebeck_coefficient_by_axis_microvolt_per_K": {"a": {"300 K": [-760, -562, -364, -172], "600 K": [-812, -614, -416, -216], "900 K": [-834, -636, -437, -237]}, "c": {"300 K": [-754, -556, -359, -171], "600 K": [-811, -612, -414, -215], "900 K": [-832, -634, -435, -235]}}, "conductivity_over_relaxation_time_1e18_per_ohm_m_s": {"300 K": [0.0055, 0.055, 0.55, 5.0], "600 K": [0.0037, 0.037, 0.37, 3.4], "900 K": [0.0027, 0.027, 0.27, 2.5]}, "conductivity_over_relaxation_time_by_axis_1e18_per_ohm_m_s": {"a": {"300 K": [0.0051, 0.051, 0.51, 4.7], "600 K": [0.0035, 0.035, 0.34, 3.2], "900 K": [0.0025, 0.025, 0.25, 2.3]}, "c": {"300 K": [0.0063, 0.063, 0.62, 5.6], "600 K": [0.0042, 0.042, 0.42, 3.9], "900 K": [0.003, 0.03, 0.3, 2.8]}}, "fermi_level_above_the_conduction_band_bottom_eV": {"300 K": [-0.16, -0.1, -0.04, 0.03], "600 K": [-0.39, -0.27, -0.15, -0.02], "900 K": [-0.63, -0.45, -0.27, -0.09]}, "conductivity_mass_in_electron_masses": {"300 K": [5.1, 5.1, 5.2, 5.7], "600 K": [7.6, 7.6, 7.7, 8.2], "900 K": [11, 11, 11, 11]}, "seebeck_mass_in_electron_masses": {"300 K": [7.7, 7.7, 7.7, 7.5], "600 K": [5.9, 5.9, 5.8, 5.5], "900 K": [4.6, 4.6, 4.6, 4.4]}, "highest_power_factor_over_relaxation_time_1e10_W_per_m_K2_s": {"300 K": 15, "600 K": 16, "900 K": 14}, "doping_at_that_power_factor_per_cm3": {"300 K": 9e+20, "600 K": 1e+21, "900 K": 1e+21}, "seebeck_coefficient_at_that_power_factor_microvolt_per_K": {"300 K": -178, "600 K": -216, "900 K": -236}, "gap_of_these_bands_eV": 3.51}, "ground_state": {"method": "r²SCAN", "program": "dft", "energy_above_hull_meV_per_atom": 0, "magnetic_order": "none"}, "notes_on_the_results": {"notes": ["The electrons are so heavy that they may hop rather than move in bands, which the calculation assumes.", "The bands are r²SCAN's, corrected by a fit to HSE06's own levels at 48 k-points. Near the edges the fit misses a point that is left out of it by about 10 meV, on average.", "The bands have a gap of 3.51 eV, against a gap of 2.18 eV in r²SCAN with spin–orbit coupling.", "Within 0.3 eV of their bottom, the conduction bands have minima at Γ (one valley, shared by 2 bands), at a point near k = (0, 0, 0.4) (2 valleys, 0.16 eV higher) and at a point near k = (0, 0, 0.4) (2 valleys, 0.19 eV higher). Here k is in the reciprocal axes of the conventional cell. Valleys with a barrier of under 15 meV between them count as one.", "The highest power factor is sought among the dopings of 10¹⁷ to 10²¹ per cm³ that give the coefficient the carriers' own sign, and leave the Fermi level within 0.5 eV of the gap. At 600 and 900 K it is still rising at one of those limits."]}, "run_times": {"this_property": ["r²SCAN+SOC single point with band energies, 4 runs (22 atoms, 32 k-points): from 13 s (bands at 6 k-points) to 50 s (bands at 67 k-points) on 16 vCPUs, summing to 1.7 min.", "Gaussian-process model of a hybrid's correction to the bands, 4 runs: 1 to 2 s each on 4 vCPUs (Intel Xeon), summing to 6 s.", "HSE06+SOC single point with band energies, 7 runs (22 atoms, 3×3×3 k-mesh, bands at 6 k-points, light settings): 88 s to 3.5 min each on 32 vCPUs, summing to 16 min.", "BoltzTraP2, band interpolation and Boltzmann transport (22 atoms, 23 bands, 62 irreducible k-points): 6 s on 4 vCPUs (Intel Xeon).", "BoltzTraP2, band interpolation and search for valleys (22 atoms, 23 bands, 62 irreducible k-points): 2 s on 4 vCPUs (Intel Xeon).", "Together these used 9.0 vCPU-hours."]}}